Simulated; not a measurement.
{"formula": "SrLa2Ag2Al7", "space_group": "R-3m", "property": "optical response and colour of a metal", "method": {"name": "r²SCAN", "program": "dft", "known_error": "In our tests on 21 metals, its reflectance near 633 nm missed the measured one by 4 percentage points in the median, but by 19 to 28 in copper, TiN and AuAl₂, and in an earlier test by 38 in VN."}, "notes": ["The spectrum is that of independent particles, without local fields or spin–orbit coupling. The free electrons' damping isn't calculated, but taken as 0.1 eV. The transitions between bands are smeared by 0.1 eV, and their lifetimes, which would smooth peaks and dips, are left out.", "A reflectance is a flat surface's at normal incidence, and the colour is that of its mirror reflection in daylight. They and ε are means over polarisations. The film is free-standing and has that mean ε, and the sunlight is AM1.5G. The sphere is far smaller than the wavelength, and a value for a range is a mean over photon energy.", "r²SCAN misplaces the f levels of La, so the transitions from or to them are unreliable.", "The lowest plasmon is taken as the first energy at which ε₁ rises through zero with an ε₂ under 2, or under 5 if that zero is sharp. The strongest peak of energy loss can lie far higher. Over 8 eV ε₁ often grazes zero, so the plasmon can be many eV wide, and another zero could have counted. Its energy hasn't been tested against measurement."], "structure": {"cell": {"a": 5.724, "c": 27.097}, "sites": [["Sr", "3a", 0, 0, 0], ["La", "6c", 0, 0, 0.1432], ["Ag", "6c", 0, 0, 0.3363], ["Al", "3b", 0, 0, 0.5], ["Al", "18h", 0.1627, 0.8373, 0.2519]], "relaxed_in": "r²SCAN", "starting_structure": "a calculated one from the Open Quantum Materials Database"}, "values": {"unscreened_plasma_energy_of_free_electrons_eV": 3.96, "least_unscreened_plasma_energy_over_polarisations_eV": 3.47, "polarisation_of_plasmon_and_onset": "across c", "lowest_plasmon_eV": 12.73, "interband_onset_eV": null, "reflectance_percent": {"450 nm": 60, "550 nm": 62, "633 nm": 62, "650 nm": 62}, "permittivity_at_633_nm": {"ε1": -4.1, "ε2": 28}, "interband_ε2": {"0.5 eV": 42, "0.75 eV": 38, "1 eV": 35, "1.25 eV": 34, "1.5 eV": 36, "2 eV": 28, "3 eV": 14, "5 eV": 6.4}, "plasmonic_quality_−ε1/ε2_at_633_nm": 0.14, "colour_CIELAB": {"L*": 83, "a*": -1, "b*": 1, "C*": 2}, "sunlight_absorbed_by_an_opaque_piece_percent": 38, "daylight_through_a_10_nm_film_percent": 16, "width_of_hyperbolic_range_eV": 0.0, "absorption_of_a_small_sphere_in_water_um2_per_um3": {"400 to 700 nm": 13, "700 to 1350 nm": 3.9}, "mean_interband_ε2_from_800_to_2500_nm": 36}, "ground_state": {"method": "r²SCAN", "program": "dft", "energy_above_hull_meV_per_atom": 0, "magnetic_order": "none"}, "notes_on_the_results": {"notes": ["The free electrons' plasma energy is 3.96 eV (4.2 across c and 3.5 along c). The plasmon is given for light polarised across c, where the crystal conducts best. That polarisation's ε₁ first rises through zero at 0.87 eV, but with an ε₂ of 40 that is too damped to count as a plasmon. The lowest zero that is sharp, or has little loss, is the plasmon at 12.73 eV.", "For light polarised across c, the ε₂ of the transitions between bands is already over 1 at 0.3 eV, the lowest energy that is looked at, so no onset is given. A clear window, in which it stays under 1 just above the plasmon, is looked for only where the plasmon lies under 5 eV.", "At 633 nm, depending on the polarisation, it reflects 60% across c and 65% along c, a contrast of 5 points.", "The absorption of a small sphere of it in water has no strong, clear peak between 0.5 and 5 eV, but rises to 78 μm² per μm³ by 5 eV. The sphere's plasmon needs ε₁ near −3.5 and a small ε₂.", "From 1.56 eV to 1.79 eV, ε₁ is negative for one polarisation and positive for another, and that is the widest of several such stretches. But to count as hyperbolic it has to be larger in size than ε₂ in both, and no such range is 0.05 eV wide. Within that stretch it comes nearest at 1.60 eV, where ε is 2.5 + 31i across c and −4.0 + 46i along c."]}, "run_times": {"this_property": ["r²SCAN single point with independent-particle optics (12 atoms, 256 k-points, 149 bands, k·p interpolation between the k-points): 1.8 min on 4 vCPUs (AMD EPYC)."]}}